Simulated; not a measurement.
{"formula": "Sr5C4S", "space_group": "Cm", "property": "band gap", "method": {"name": "HSE06, without phonons or spin–orbit coupling", "program": "dft", "known_error": "In our tests HSE06 left no gap in two magnets that are measured to have one of about 1 eV or more."}, "notes": ["The calculation keeps the crystal's symmetry, so it could miss a gap that needs orbitals or charges to order, or atoms to pair.", "The remaining notes are on the crystal's structure and ground state.", "r²SCAN can give a metal moments that are too large, or that the real one lacks, and can choose the wrong order."], "structure": {"cell": {"a": 13.492, "b": 5.764, "c": 9.52, "beta": 131.13}, "sites": [["Sr", "2a", 0, 0, 0], ["Sr", "2a", 0.1827, 0, 0.6134], ["Sr", "2a", 0.3758, 0, 0.2032], ["Sr", "2a", 0.5669, 0, 0.7649], ["Sr", "2a", 0.767, 0, 0.4044], ["C", "2a", 0.0198, 0, 0.7077], ["C", "2a", 0.1348, 0, 0.8668], ["C", "2a", 0.6259, 0, 0.5327], ["C", "2a", 0.7437, 0, 0.6881], ["S", "2a", 0.2744, 0, 0.4]], "relaxed_in": "r²SCAN", "starting_structure": "a calculated one from the Open Quantum Materials Database"}, "values": {"band_gap_eV": 0.0}, "ground_state": {"method": "r²SCAN", "program": "dft", "energy_above_hull_meV_per_atom": 84, "band_gap_eV": 0.0, "magnetic_order": "antiferromagnetic"}, "run_times": {"this_property": ["HSE06 single point with band energies (20 atoms, 45 k-points, bands at 13 k-points, spin-polarised): 77 s on 32 vCPUs (AMD EPYC)."]}}